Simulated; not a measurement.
{"formula": "KBiCdBr6", "space_group": "P-31c", "property": "refractive index and optical absorption", "method": {"name": "r²SCAN+rVV10 by independent particles, moved to HSE06's gap, without excitons, local fields, phonons or spin–orbit coupling", "program": "dft", "known_error": "In our tests on 54 crystals with direct gaps over 1.2 eV, it missed the refractive index measured below the gap by 3% on average, while Abbe numbers were about a quarter too high, and absorption near the edge was often only half the measured."}, "notes": ["If p, d or f levels of Bi form a band edge, spin–orbit coupling mixes them, which can brighten a weak or forbidden transition, though not one that parity forbids.", "The onsets share the error of HSE06's gap. In our tests on 56 compounds of Tl, Pb or Bi, HSE06 without spin–orbit coupling missed the measured gap by 0.5 eV on average, and was usually too wide.", "Coordinates of k are in the reciprocal axes of the conventional cell.", "The remaining notes are on the crystal's structure and ground state.", "Without spin–orbit coupling, the gap in r²SCAN+rVV10 of a compound of Pb, Bi or Po can be far wider than the real one, as it is in PbTe and Bi₂Te₃.", "With spin–orbit coupling a gap in r²SCAN+rVV10 is usually too narrow, so it needn't be nearer the real one than the gap without."], "caution": "Some of these results are doubtful; see the notes after them.", "values": {"refractive_index_at_long_wavelengths": 1.99, "electronic_permittivity": 3.96, "refractive_index_at_589_nm": 2.07, "refractive_index_at_589_nm_by_polarisation": {"across c": 2.08, "along c": 2.04}, "birefringence_at_long_wavelengths": 0.033, "birefringence_at_589_nm": 0.04, "abbe_number": 17, "onset_of_direct_absorption_at_1_per_μm_eV": 4.54, "onset_above_band_gap_eV": 0.15, "onset_of_direct_absorption_at_10_per_μm_eV": 4.55, "direct_absorption_at_589_nm_per_μm": 0, "efficiency_of_an_ideal_solar_cell_0.5_μm_thick_by_direct_absorption_percent": 0.0}, "structure": {"cell": {"a": 7.257, "c": 13.783}, "sites": [["K", "2b", 0, 0, 0], ["Bi", "2c", "1/3", "2/3", 0.25], ["Cd", "2d", "2/3", "1/3", 0.25], ["Br", "12i", 0.0097, 0.3731, 0.6315]], "relaxed_in": "r²SCAN+rVV10", "starting_structure": "a calculated one from the Alexandria database"}, "ground_state": {"method": "r²SCAN+rVV10", "program": "dft", "energy_above_hull_meV_per_atom": 23, "magnetic_order": "none"}, "notes_on_the_results": {"notes": ["Every transition is moved up by 0.50 eV, which makes the least direct gap 4.54 eV, as in HSE06. The band gap in HSE06 is 4.39 eV, and without phonons nothing is absorbed between the two.", "The transition across r²SCAN+rVV10's least direct gap, at a point near k = (0.46, −0.21, 0.09), is weak: its Kane energy 2|p|²/m is 0.40 eV, as a mean over polarisations (0.60 across c and 0.00 along c). The first transition at that point whose mean Kane energy is 1 eV or more lies 0.06 eV higher. But absorption is strong just above that gap, so the transition across the least direct gap doesn't describe the edge.", "Up to 12 eV, the mean ε₂, smoothed by 0.1 eV, has peaks of 8.8 at 4.9 eV, 8.5 at 5.7 eV, 4.4 at 8.5 eV and 3.3 at 10.8 eV.", "Spin–orbit coupling, which is left out, narrows the least direct gap by 1.18 eV, and may move the onsets by as much."]}, "run_times": {"this_property": ["HSE06 single point with band energies (18 atoms, 12 k-points, bands at 5 k-points): 39 s on 16 vCPUs (AMD EPYC).", "r²SCAN+rVV10 single point with independent-particle optics (18 atoms, 32 k-points, 193 bands, k·p interpolation between the k-points): 87 s on 4 vCPUs (Intel Xeon).", "r²SCAN+rVV10 single point with independent-particle optics (18 atoms, 32 k-points, 1 k-point for the optics, 50 empty bands): 45 s on 4 vCPUs (Intel Xeon).", "Together these used 19 vCPU-minutes."]}}